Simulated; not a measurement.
{"formula": "YMgGa3", "space_group": "I-4m2", "property": "plasma frequency and Fermi velocity", "method": {"name": "r²SCAN", "program": "The DFT code and BoltzTraP2 26.3.1", "known_error": "In our tests on 28 metals, its plasma frequencies missed the measured ones by 13% in the median and were mostly too high, most of all in the magnets Fe and FeSn, at 1.7 and 2.6 times the measured."}, "notes": ["BoltzTraP2 interpolated the bands from 525 irreducible k-points. The sums over the Fermi surface are at 300 K, without spin–orbit coupling. The plasma frequency is Drude's, unscreened. All electrons are taken to have one mean free path λ, which isn't calculated. Correlations that make electrons heavier are left out."], "values": {"plasma_frequency_eV": 4.87, "rms_fermi_velocity_1e5_m_per_s": 6.19, "resistivity_times_mean_free_path_1e-16_ohm_m2": 13.6, "lowest_plasma_frequency_eV": 4.33, "highest_plasma_frequency_eV": 5.82, "resistivity_times_mean_free_path_along_best_axis_1e-16_ohm_m2": 9.14, "resistivity_times_mean_free_path_along_worst_axis_1e-16_ohm_m2": 18.0}, "structure": {"cell": {"a": 4.165, "c": 11.369}, "sites": [["Y", "2a", 0, 0, 0], ["Mg", "2c", 0, 0.5, 0.25], ["Ga", "2d", 0, 0.5, 0.75], ["Ga", "4e", 0, 0, 0.3938]], "relaxed_in": "r²SCAN", "starting_structure": "a calculated one from the Alexandria database"}, "ground_state": {"method": "r²SCAN", "program": "dft", "energy_above_hull_meV_per_atom": 69, "magnetic_order": "none"}, "notes_on_the_results": {"notes": ["The plasma frequency is 4.33 eV in the ab plane and 5.82 along c, with a root mean square of 4.87. On their own k-mesh, these sums have 0.47 states per eV and atom at the Fermi level.", "The resistivity times λ is 18.0 × 10⁻¹⁶ Ω m² in the ab plane and 9.14 along c, with a harmonic mean of 13.6.", "The remaining notes are on the crystal's structure and ground state.", "Another structure of this formula, one from Alexandria in space group Cmcm, lies 62 meV per atom below the crystal."]}, "run_times": {"this_property": ["r²SCAN single point with band energies, 4 runs (5 atoms, 512 k-points): from 18 s (bands at 87 k-points) to 44 s (bands at 320 k-points) on 4 vCPUs (Intel Xeon), summing to 2.3 min.", "r²SCAN single point with band energies (5 atoms, 512 k-points, bands at 525 k-points): 15 s on 16 vCPUs (Intel Xeon).", "BoltzTraP2, band interpolation and Boltzmann transport, 3 runs (5 atoms, 4 bands): from 10 s (87 irreducible k-points) to 10 s (525 irreducible k-points) on 4 vCPUs (Intel Xeon), summing to 30 s.", "Together these used 15 vCPU-minutes."]}}